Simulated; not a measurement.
{"step": "SiCl* + H* → HCl* + Si*", "face": "ScSi(010)", "about": "Part of a network of reactions for the thermal atomic layer deposition of ScSi on itself. The slab was cut from the crystal at rev-vdW-DF2's lattice (a = 3.975, b = 9.870, c = 3.658 Å), and is 7.6 Å thick, with its lowest 50% of atoms held and Sc and Si outermost. In rev-vdW-DF2 it had the lowest surface energy of 26 endings of 9 low-index faces that aren't polar, each in its smallest cell, at chemical potentials midway between those of the film's equilibria with its two neighbouring solids. In rev-vdW-DF2's tests of this slab with Cl, CO and an adatom, a finer k-mesh than the energies' moved an energy of adsorption by up to 0.01 eV (0.6%), a wider cell (where the site was the same) by 0.007 eV (0.3%), and more held layers by 0.02 eV (1.1%), where the percentages are of those energies' mean size. Its low work function can bring the program's warning of density in the vacuum, but 7.5 Å more vacuum moved the energies of HN(CH₃)₂, CH₃ and Br by at most 0.001 eV (0.1% of their binding).", "method": "Plane-wave PAW DFT in our DFT code. rev-vdW-DF2 made the structures and vibrations, from starts that learned potentials proposed, and r²SCAN+rVV10, optB88-vdW and RPBE are single points on those structures. optB88-vdW is close kin to rev-vdW-DF2, so their agreement shows little, and RPBE has no dispersion, so it binds large fragments too weakly. A star marks what is adsorbed. Each fragment is alone in its cell on a clean face, where a film that grows is crowded and rough. Energies are electronic, with no zero-point energy unless they say so. The slab is Sc32Si32, with its lowest 32 atoms held, in a cell of 1.16 nm² by 25 Å, with a dipole correction. Its k-mesh is 2×2 shifted for structures and 3×3 for energies, which are extrapolated from a Gaussian smearing of 0.2 eV. Each energy had a search for lower electronic states. rev-vdW-DF2's also tested for a magnet, and the other methods have spin only where it found one. Reactants and products are each at their lowest found, and apart, from runs that aren't among those timed here.", "search": "The learned potential PET-MAD began 36 scans and 80 guesses with the bonds half made, and refined the lowest.", "known_errors": ["Against 9 binding energies of H, O and small molecules on Ru, Rh and Ir, derived from measurements, the mean absolute error was 0.33 eV (29% of the mean size) in rev-vdW-DF2, 0.49 (43%) in r²SCAN+rVV10, 0.33 (29%) in optB88-vdW and 0.29 (25%) in RPBE. In rev-vdW-DF2, all of them were too strong. RPBE's error is mostly that of NH₃ and two alkanes, which it binds too weakly or not at all. In rev-vdW-DF2, 7 differences between them of over 0.2 eV (0.61 on average) were 25% off, and 100% had the right sign. So rev-vdW-DF2 missed our pass mark (0.2 eV and 25%, with differences under 50% off and 85% right in sign). Trends between faces are barely tested. No measured case had a halogen, a precursor or a large ligand, or was on Mo or a compound.", "A random 162 steps were searched again on PET-MAD alone, about three times as hard and from another seed. In rev-vdW-DF2 its top was over 0.1 eV lower (about 14% of a typical barrier) in 24, and that much higher in 11. Only 10 of the lower ones were converged saddles that lead to the products, and those were at most 0.5 eV lower.", "As a test of the program alone, VASP made r²SCAN+rVV10 single points on the same structures for 1099 steps of smaller fragments without spin. Its barriers differed from our DFT code's by a mean 0.004 eV (0.6% of their mean size), and by at most 0.03."], "outcome": "Its barrier is unknown, which doesn't show that the step is slow. The search with the potential found no path from these reactants to these products.", "notes": ["HCl* has no energy, as it relaxed to Cl* + H*."], "run_times": ["a search for a fragment's poses with the learned potential PET-MAD (66 atoms): 267 s on 16 vCPUs (Intel Xeon).", "a search for a step's saddles with the learned potential PET-MAD (67 atoms): 683 s on 16 vCPUs (AMD EPYC)."]}